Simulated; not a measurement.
{"material": "Hf₂Ga₃ on Ge(001)", "family": "metallic compounds on silicon and germanium", "design": {"semiconductor": "Ge", "face": "(001)", "contact": "Hf2Ga3"}, "name": "Hf₂Ga₃ on Ge(001)", "semiconductor": "Ge", "semiconductor_face": "(001)", "contact": "Hf2Ga3", "contact_structure": "relaxed from COD 1522706", "contact_space_group": "Fdd2", "spin": "none, so any magnetic order is left out", "terminating_element": null, "segregated_element": null, "method": "Periodic cells of alternating semiconductor and contact, each with two interfaces and its own orientation of the contact, which takes the strain. The learned potential PET-MAD chose each cell's endings and arrangement. Our DFT code then relaxed all but the semiconductor's middle in r²SCAN (PAW, 480 eV). A barrier joins r²SCAN's Fermi level to the bulk's HSE06 band edges through the electrostatic potential in that middle, with spin–orbit coupling in the valence edge. It and the interface energy are means of the cell's two interfaces. The interface energy is against the bulk semiconductor and the strained contact, whose strain energy is the learned potential's, at the chemical potentials given, which are in the middle of any range that is left free, and against the pure element for any added atoms. That with no reservoir has each cell at the potentials that favour it least, of those that the two crystals allow. A relaxation has settled once its forces are under 0.12 eV/Å and the next step promises under 0.03 eV, or once they are under 0.35 eV/Å and two steps have gained under 0.03 eV.", "check_against_measurements": {"summary": "This method failed its comparison with measurements on such contacts. Against published barriers of 12 compound contacts on Si and Ge, half of them sputtered nitrides and most with one reading, it was 0.30 eV off (root mean square). The difference between two contacts was 0.36 eV off, which is worse than the 0.26 eV of predicting none, and had the right sign in only 7 of 18 pairs that differ by 0.2 eV or more. Three of the nitrides, including the worst miss, had an amorphous layer at the interface, which the calculation lacks, but it fails without them too. SiGe and interface energies are unchecked. So these values are this method's, and aren't known to be a real contact's.", "properties": {}}, "known_limit": "In the comparison with measurements, six of the seven contacts on Ge whose electron barriers were calculated under 0.35 eV measure 0.49 to 0.60 eV. So a low calculated electron barrier on Ge, or a high one for holes, is probably not a real contact's.", "notes": ["every interface is clean and at 0 K; the search lets the outer 3 to 4 Å of each crystal mix, which for a reactive metal can take up most or all of the contact, as that may be only 11 Å thick", "the search is short and can miss the lowest arrangement, and the barriers have no image lowering or band bending", "the k-mesh is shifted to leave out the zone's centre, so states at a band's very edge aren't sampled; a negative barrier means that the Fermi level lies in the band, and its size is rough", "VASP supplied the band edges' small steps from the k-mesh to the true extrema, and the spin–orbit shift"], "caution": "Some of these results are doubtful; see the notes after them.", "electron_barrier_eV": 0.45, "hole_barrier_eV": 0.2, "hse06_band_gap_eV": 0.65, "interface_energy_J_per_m2": 0.9, "interface_energy_with_no_reservoir_J_per_m2": 1.39, "values_are": "means over the cells", "cells_without_a_result": 0, "barrier_standard_error_eV": 0.07, "barrier_standard_error_is": "from the 0.14 eV by which such a contact's cells usually scatter", "chemical_potentials_against_the_elements_eV": {"Ge": 0.0, "Hf": -0.7, "Ga": -0.47}, "cells": [{"contact_face": "(010)", "contact_strains_percent": [4.2, 1.0], "area_angstrom2": 80.5, "formula": "Ga35Ge75Hf30", "electron_barrier_eV": 0.45, "hole_barrier_eV": 0.2, "interface_energy_J_per_m2": 0.88, "rough_electron_barriers_at_the_semiconductors_upper_and_lower_faces_from_the_field_in_its_middle_eV": [0.52, 0.39], "k_mesh": [6, 2, 1], "largest_force_eV_per_angstrom": 0.097, "relaxation_settled": true, "thickest_mixed_layer_angstrom": 2.1, "contact_atoms": 65, "contact_atoms_over_3.6_angstrom_from_the_semiconductors": 35, "structure_from_the_learned_potential": {"lattice_angstrom": [[4.013, 4.013, 0.0], [-12.04, 8.027, 0.0], [3.084, -3.618, 35.783]], "species": ["Ga", "Ga", "Ga", "Ga", "Ga", "Ga", "Hf", "Hf", "Hf", "Ga", "Ge", "Hf", "Hf", "Hf", "Ga", "Ge", "Ge", "Ge", "Ge", "Hf", "Ge", "Ge", "Ge", "Ge", "Ge", "Ge", "Ge", "Ge", "Ge", "Ge", "Ge", "Ge", "Ge", "Ge", "Ge", "Ge", "Ge", "Ge", "Ge", "Ge", "Ge", "Ge", "Ge", "Ge", "Ge", "Ge", "Ge", "Ge", "Ge", "Ge", "Ge", "Ge", "Ge", "Ge", "Ge", "Ge", "Ge", "Ge", "Ge", "Ge", "Ge", "Ge", "Ge", "Ge", "Ge", "Ge", "Ge", "Ge", "Ge", "Ge", "Ge", "Ge", "Ge", "Ge", "Ge", "Ge", "Ge", "Ge", "Ge", "Ge", "Ge", "Ge", "Ge", "Ge", "Ge", "Hf", "Hf", "Ge", "Ge", "Ge", "Ge", "Ge", "Hf", "Hf", "Hf", "Ga", "Ga", "Ga", "Ga", "Ga", "Ga", "Hf", "Hf", "Hf", "Ga", "Ga", "Ga", "Hf", "Hf", "Hf", "Ga", "Ga", "Ga", "Ga", "Ga", "Ga", "Hf", "Hf", "Hf", "Ga", "Ga", "Ga", "Hf", "Hf", "Hf", "Ga", "Ga", "Ga", "Ga", "Ga", "Ga", "Hf", "Hf", "Hf", "Ga", "Ga", "Ga", "Hf", "Hf", "Hf"], "cartesian_positions_angstrom": [[-2.386, 5.785, -13.645], [-7.748, 7.121, -13.406], [2.924, 4.413, -13.459], [-1.708, 3.015, -13.425], [-3.009, 8.43, -13.26], [-8.347, 9.759, -13.238], [-4.316, 3.724, -12.558], [-5.714, 8.992, -12.489], [0.903, 2.36, -12.508], [0.882, 5.14, -11.808], [-4.106, 6.332, -11.574], [-1.681, 4.655, -11.18], [-7.703, 11.523, -11.144], [-6.665, 6.07, -10.981], [-7.793, 8.673, -10.682], [-2.051, 7.368, -10.546], [-1.055, 1.971, -10.604], [-5.241, 10.526, -10.325], [-9.895, 10.059, -10.02], [0.375, 6.336, -9.416], [-6.001, 7.438, -8.692], [2.111, 4.177, -8.65], [-1.786, 4.263, -8.547], [-10.047, 8.063, -8.523], [-6.073, 4.627, -8.444], [0.112, 4.022, -7.071], [-7.956, 7.981, -7.177], [-3.937, 4.126, -7.16], [-4.08, 8.017, -7.186], [4.001, 4.009, -7.085], [0.013, 2.002, -5.662], [-8.074, 5.999, -5.706], [-8.018, 9.99, -5.704], [0.01, 6.073, -5.702], [-3.989, 6.073, -5.678], [-6.02, 10.033, -4.257], [-2.007, 6.02, -4.257], [-6.02, 6.02, -4.257], [2.007, 2.007, -4.257], [-2.007, 2.007, -4.257], [-10.033, 8.027, -2.838], [-2.007, 8.027, -2.838], [-6.02, 8.027, -2.838], [2.007, 4.013, -2.838], [-2.007, 4.013, -2.838], [-4.013, 8.027, -1.419], [0.0, 4.013, -1.419], [-4.013, 4.013, -1.419], [-8.027, 8.027, -1.419], [4.013, 4.013, -1.419], [-8.027, 6.02, 0.0], [0.0, 6.02, 0.0], [-4.013, 6.02, 0.0], [-8.027, 10.033, 0.0], [0.0, 2.007, 0.0], [-2.007, 6.02, 1.419], [2.007, 2.007, 1.419], [-2.007, 2.007, 1.419], [-6.02, 6.02, 1.419], [-6.02, 10.033, 1.419], [-2.007, 8.027, 2.838], [2.007, 4.013, 2.838], [-2.007, 4.013, 2.838], [-6.02, 8.027, 2.838], [-10.033, 8.027, 2.838], [0.0, 4.013, 4.257], [-8.027, 8.027, 4.257], [4.013, 4.013, 4.257], [-4.013, 4.013, 4.257], [-4.013, 8.027, 4.257], [-0.06, 6.002, 5.711], [-7.985, 10.013, 5.682], [0.033, 1.985, 5.627], [-4.0, 6.086, 5.763], [-7.994, 6.027, 5.69], [-1.973, 1.824, 6.976], [-10.021, 9.821, 7.015], [-1.977, 6.095, 7.287], [-5.969, 9.989, 7.148], [-6.063, 6.1, 7.265], [1.986, 3.807, 8.302], [-5.041, 4.213, 8.6], [-5.656, 8.126, 8.747], [-9.849, 7.968, 8.606], [-2.135, 3.176, 8.976], [-7.808, 6.463, 9.799], [-2.605, 5.614, 9.878], [0.054, 4.437, 9.707], [-8.046, 11.524, 9.713], [-7.556, 9.15, 10.428], [-0.767, 2.074, 10.722], [-2.353, 8.169, 10.672], [-3.646, 2.599, 11.313], [-5.03, 7.82, 11.362], [1.692, 1.053, 11.328], [-5.686, 10.473, 12.009], [-4.284, 5.245, 12.136], [1.073, 3.914, 12.119], [-1.587, 4.511, 12.332], [-6.964, 5.852, 12.467], [3.634, 3.185, 12.349], [-7.756, 8.485, 13.155], [-1.026, 1.89, 13.379], [-2.271, 7.177, 13.291], [-3.608, 3.52, 13.982], [-5.076, 8.838, 13.958], [1.674, 2.063, 13.917], [-5.26, 6.132, 14.683], [0.037, 4.829, 14.643], [-10.652, 7.436, 14.58], [-7.939, 6.838, 15.465], [-2.586, 5.52, 15.55], [2.729, 4.124, 15.486], [-8.599, 9.5, 15.723], [-3.268, 8.185, 15.772], [-1.934, 2.846, 15.862], [-5.952, 8.788, 16.599], [-4.636, 3.464, 16.62], [0.722, 2.073, 16.55], [-4.348, 6.147, 17.359], [0.966, 4.759, 17.305], [-9.739, 7.469, 17.254], [-7.045, 5.862, 18.018], [-1.704, 4.549, 18.076], [3.639, 3.157, 17.989], [-7.661, 8.537, 18.821], [-2.307, 7.26, 18.91], [-0.995, 1.87, 18.801], [-4.971, 7.883, 19.18], [-3.655, 2.543, 19.15], [1.675, 1.185, 19.081], [-5.696, 10.509, 19.914], [-4.33, 5.182, 20.021], [0.969, 3.853, 19.952], [-7.011, 6.797, 20.67], [-1.644, 5.495, 20.691], [3.655, 4.111, 20.589], [-3.299, 8.126, 21.506], [-1.96, 2.801, 21.394], [-8.687, 9.441, 21.314]]}, "structure_relaxed_in_r2scan": {"lattice_angstrom": [[4.013, 4.013, 0.0], [-12.04, 8.027, 0.0], [3.104, -3.624, 35.743]], "species": ["Ga", "Ga", "Ga", "Ga", "Ga", "Ga", "Hf", "Hf", "Hf", "Ga", "Ge", "Hf", "Hf", "Hf", "Ga", "Ge", "Ge", "Ge", "Ge", "Hf", "Ge", "Ge", "Ge", "Ge", "Ge", "Ge", "Ge", "Ge", "Ge", "Ge", "Ge", "Ge", "Ge", "Ge", "Ge", "Ge", "Ge", "Ge", "Ge", "Ge", "Ge", "Ge", "Ge", "Ge", "Ge", "Ge", "Ge", "Ge", "Ge", "Ge", "Ge", "Ge", "Ge", "Ge", "Ge", "Ge", "Ge", "Ge", "Ge", "Ge", "Ge", "Ge", "Ge", "Ge", "Ge", "Ge", "Ge", "Ge", "Ge", "Ge", "Ge", "Ge", "Ge", "Ge", "Ge", "Ge", "Ge", "Ge", "Ge", "Ge", "Ge", "Ge", "Ge", "Ge", "Ge", "Hf", "Hf", "Ge", "Ge", "Ge", "Ge", "Ge", "Hf", "Hf", "Hf", "Ga", "Ga", "Ga", "Ga", "Ga", "Ga", "Hf", "Hf", "Hf", "Ga", "Ga", "Ga", "Hf", "Hf", "Hf", "Ga", "Ga", "Ga", "Ga", "Ga", "Ga", "Hf", "Hf", "Hf", "Ga", "Ga", "Ga", "Hf", "Hf", "Hf", "Ga", "Ga", "Ga", "Ga", "Ga", "Ga", "Hf", "Hf", "Hf", "Ga", "Ga", "Ga", "Hf", "Hf", "Hf"], "cartesian_positions_angstrom": [[-2.396, 5.755, -13.666], [-7.741, 7.099, -13.456], [2.934, 4.419, -13.5], [-1.702, 3.016, -13.392], [-3.015, 8.446, -13.267], [-8.39, 9.776, -13.252], [-4.319, 3.735, -12.581], [-5.72, 9.061, -12.495], [0.928, 2.375, -12.482], [0.873, 5.162, -11.831], [-4.082, 6.334, -11.524], [-1.683, 4.648, -11.144], [-7.706, 11.512, -11.165], [-6.668, 6.093, -10.976], [-7.774, 8.667, -10.712], [-2.015, 7.39, -10.55], [-1.076, 1.963, -10.648], [-5.254, 10.49, -10.265], [-9.864, 10.006, -10.005], [0.402, 6.308, -9.414], [-6.058, 7.405, -8.654], [2.167, 4.159, -8.664], [-1.875, 4.26, -8.525], [-10.026, 8.056, -8.478], [-6.098, 4.622, -8.422], [0.098, 4.004, -7.11], [-7.965, 7.979, -7.114], [-3.964, 4.122, -7.12], [-4.11, 8.001, -7.17], [4.012, 3.994, -7.07], [0.017, 1.989, -5.658], [-8.075, 5.983, -5.685], [-8.015, 9.993, -5.678], [0.012, 6.046, -5.712], [-3.996, 6.076, -5.656], [-6.02, 10.033, -4.257], [-2.007, 6.02, -4.257], [-6.02, 6.02, -4.257], [2.007, 2.007, -4.257], [-2.007, 2.007, -4.257], [-10.033, 8.027, -2.838], [-2.007, 8.027, -2.838], [-6.02, 8.027, -2.838], [2.007, 4.013, -2.838], [-2.007, 4.013, -2.838], [-4.013, 8.027, -1.419], [0.0, 4.013, -1.419], [-4.013, 4.013, -1.419], [-8.027, 8.027, -1.419], [4.013, 4.013, -1.419], [-8.027, 6.02, 0.0], [0.0, 6.02, 0.0], [-4.013, 6.02, 0.0], [-8.027, 10.033, 0.0], [0.0, 2.007, 0.0], [-2.007, 6.02, 1.419], [2.007, 2.007, 1.419], [-2.007, 2.007, 1.419], [-6.02, 6.02, 1.419], [-6.02, 10.033, 1.419], [-2.007, 8.027, 2.838], [2.007, 4.013, 2.838], [-2.007, 4.013, 2.838], [-6.02, 8.027, 2.838], [-10.033, 8.027, 2.838], [0.0, 4.013, 4.257], [-8.027, 8.027, 4.257], [4.013, 4.013, 4.257], [-4.013, 4.013, 4.257], [-4.013, 8.027, 4.257], [-0.066, 6.013, 5.713], [-8.009, 10.012, 5.676], [0.029, 1.99, 5.62], [-4.002, 6.089, 5.754], [-8.013, 6.031, 5.664], [-1.969, 1.853, 6.977], [-10.04, 9.82, 7.029], [-1.999, 6.095, 7.274], [-5.985, 9.994, 7.114], [-6.086, 6.108, 7.22], [1.977, 3.825, 8.286], [-5.073, 4.237, 8.554], [-5.666, 8.186, 8.763], [-9.862, 7.954, 8.615], [-2.121, 3.151, 9.017], [-7.765, 6.443, 9.788], [-2.589, 5.6, 9.88], [0.051, 4.48, 9.671], [-8.068, 11.544, 9.72], [-7.525, 9.138, 10.388], [-0.796, 2.017, 10.764], [-2.278, 8.168, 10.706], [-3.614, 2.548, 11.381], [-4.995, 7.779, 11.362], [1.698, 1.082, 11.319], [-5.664, 10.476, 11.974], [-4.274, 5.212, 12.123], [1.085, 3.894, 12.109], [-1.59, 4.503, 12.395], [-6.979, 5.866, 12.521], [3.642, 3.205, 12.358], [-7.717, 8.517, 13.114], [-1.004, 1.863, 13.411], [-2.273, 7.182, 13.293], [-3.615, 3.515, 13.999], [-5.052, 8.806, 13.953], [1.704, 2.117, 13.947], [-5.253, 6.108, 14.691], [0.063, 4.822, 14.657], [-10.653, 7.442, 14.545], [-7.946, 6.824, 15.392], [-2.572, 5.501, 15.502], [2.733, 4.11, 15.48], [-8.594, 9.481, 15.741], [-3.265, 8.164, 15.796], [-1.939, 2.822, 15.897], [-5.95, 8.788, 16.585], [-4.623, 3.464, 16.628], [0.727, 2.09, 16.556], [-4.317, 6.155, 17.344], [0.971, 4.775, 17.309], [-9.717, 7.476, 17.239], [-7.023, 5.858, 17.988], [-1.699, 4.549, 18.05], [3.649, 3.153, 17.977], [-7.678, 8.521, 18.762], [-2.328, 7.245, 18.856], [-1.008, 1.877, 18.762], [-4.971, 7.879, 19.18], [-3.657, 2.538, 19.177], [1.671, 1.181, 19.088], [-5.684, 10.508, 19.899], [-4.351, 5.18, 19.984], [1.001, 3.849, 19.938], [-7.007, 6.82, 20.628], [-1.649, 5.515, 20.654], [3.688, 4.119, 20.555], [-3.278, 8.146, 21.457], [-1.922, 2.811, 21.377], [-8.658, 9.457, 21.264]]}}, {"contact_face": "(111)", "contact_strains_percent": [4.8, -1.6], "area_angstrom2": 80.5, "formula": "Ga38Ge79Hf33", "electron_barrier_eV": 0.45, "hole_barrier_eV": 0.2, "interface_energy_J_per_m2": 0.93, "rough_electron_barriers_at_the_semiconductors_upper_and_lower_faces_from_the_field_in_its_middle_eV": [0.31, 0.59], "depth_of_the_deepest_atom_whose_bonding_differs_from_the_bulks_angstrom": 5.7, "k_mesh": [6, 2, 1], "largest_force_eV_per_angstrom": 0.091, "relaxation_settled": true, "thickest_mixed_layer_angstrom": 2.4, "contact_atoms": 71, "contact_atoms_over_3.6_angstrom_from_the_semiconductors": 45, "structure_from_the_learned_potential": {"lattice_angstrom": [[4.013, 4.013, 0.0], [-12.04, 8.027, 0.0], [0.477, -1.448, 37.945]], "species": ["Ga", "Ga", "Hf", "Hf", "Ga", "Ga", "Ga", "Ga", "Hf", "Hf", "Ga", "Ge", "Hf", "Hf", "Hf", "Hf", "Ge", "Ga", "Ge", "Ge", "Ge", "Hf", "Ge", "Ge", "Ge", "Ge", "Ge", "Ge", "Ge", "Ge", "Ge", "Ge", "Ge", "Ge", "Ge", "Ge", "Ge", "Ge", "Ge", "Ge", "Ge", "Ge", "Ge", "Ge", "Ge", "Ge", "Ge", "Ge", "Ge", "Ge", "Ge", "Ge", "Ge", "Ge", "Ge", "Ge", "Ge", "Ge", "Ge", "Ge", "Ge", "Ge", "Ge", "Ge", "Ge", "Ge", "Ge", "Ge", "Ge", "Ge", "Ge", "Ge", "Ge", "Ge", "Ge", "Ge", "Ge", "Ge", "Ge", "Ge", "Ge", "Ge", "Ge", "Ge", "Ge", "Ge", "Hf", "Hf", "Ge", "Ge", "Ge", "Ge", "Ge", "Ge", "Ge", "Ge", "Ge", "Ge", "Hf", "Hf", "Ga", "Hf", "Ga", "Hf", "Ga", "Ga", "Hf", "Hf", "Ga", "Ga", "Ga", "Ga", "Hf", "Hf", "Ga", "Ga", "Ga", "Ga", "Hf", "Hf", "Ga", "Ga", "Hf", "Hf", "Hf", "Hf", "Ga", "Ga", "Ga", "Ga", "Ga", "Ga", "Hf", "Hf", "Ga", "Ga", "Ga", "Ga", "Hf", "Hf", "Ga", "Ga", "Hf", "Hf", "Hf", "Hf", "Ga", "Ga", "Ga", "Ga"], "cartesian_positions_angstrom": [[-6.88, 7.633, -15.408], [1.19, 5.603, -15.313], [-0.257, 3.024, -15.131], [-4.265, 9.044, -15.055], [-3.804, 6.257, -15.025], [0.181, 0.261, -14.949], [-5.568, 4.052, -14.85], [-9.606, 10.17, -14.864], [-7.095, 9.828, -13.668], [-3.011, 3.89, -13.597], [-0.594, 5.288, -13.3], [-8.615, 7.204, -13.191], [-5.914, 6.353, -13.094], [2.215, 4.596, -12.839], [-2.626, 7.045, -12.52], [-10.45, 9.143, -12.458], [-0.41, 2.985, -12.258], [-4.824, 8.671, -12.19], [-8.145, 10.901, -11.424], [-4.148, 5.066, -11.334], [0.025, 6.542, -11.174], [-7.473, 8.191, -10.849], [-6.626, 5.467, -10.561], [-5.759, 10.394, -10.249], [-1.811, 1.896, -10.181], [2.041, 1.931, -9.931], [-2.14, 6.013, -9.924], [-6.004, 8.015, -8.634], [-1.919, 3.918, -8.636], [2.05, 3.99, -8.564], [-2.118, 8.058, -8.563], [-9.9, 8.045, -8.388], [-4.005, 4.019, -7.215], [0.043, 4.011, -7.129], [-4.085, 8.038, -7.121], [-12.013, 8.02, -7.11], [-7.896, 8.047, -7.033], [0.004, 2.007, -5.687], [-8.024, 6.016, -5.664], [-8.017, 10.057, -5.651], [-0.008, 6.04, -5.718], [-4.012, 6.007, -5.715], [-6.02, 10.033, -4.257], [-2.007, 6.02, -4.257], [-6.02, 6.02, -4.257], [2.007, 2.007, -4.257], [-2.007, 2.007, -4.257], [-10.033, 8.027, -2.838], [-2.007, 8.027, -2.838], [-6.02, 8.027, -2.838], [2.007, 4.013, -2.838], [-2.007, 4.013, -2.838], [-4.013, 8.027, -1.419], [0.0, 4.013, -1.419], [-4.013, 4.013, -1.419], [-8.027, 8.027, -1.419], [4.013, 4.013, -1.419], [-8.027, 6.02, 0.0], [0.0, 6.02, 0.0], [-4.013, 6.02, 0.0], [-8.027, 10.033, 0.0], [0.0, 2.007, 0.0], [-2.007, 6.02, 1.419], [2.007, 2.007, 1.419], [-2.007, 2.007, 1.419], [-6.02, 6.02, 1.419], [-6.02, 10.033, 1.419], [-2.007, 8.027, 2.838], [2.007, 4.013, 2.838], [-2.007, 4.013, 2.838], [-6.02, 8.027, 2.838], [-10.033, 8.027, 2.838], [0.0, 4.013, 4.257], [-8.027, 8.027, 4.257], [4.013, 4.013, 4.257], [-4.013, 4.013, 4.257], [-4.013, 8.027, 4.257], [-0.106, 6.018, 5.768], [-7.975, 10.045, 5.644], [0.056, 2.001, 5.631], [-4.009, 6.012, 5.755], [-8.115, 6.019, 5.683], [-6.076, 10.132, 7.168], [-6.129, 5.873, 7.049], [2.132, 2.117, 7.053], [-1.863, 1.927, 7.218], [0.366, 3.944, 7.872], [-4.441, 3.797, 7.821], [-2.734, 6.289, 8.113], [-6.086, 7.993, 8.323], [-10.157, 8.226, 8.526], [-2.116, 3.823, 9.17], [-0.36, 5.798, 9.608], [-8.074, 7.352, 9.638], [-0.095, 1.324, 9.754], [2.073, 3.442, 9.908], [-5.496, 5.321, 9.981], [-4.219, 7.494, 9.89], [-9.591, 9.111, 11.27], [-1.719, 7.159, 11.411], [-6.914, 10.663, 11.422], [-0.334, 3.626, 11.446], [-3.049, 4.608, 11.514], [-4.206, 9.65, 11.7], [-6.937, 8.189, 11.87], [0.929, 6.104, 12.05], [3.118, 4.345, 12.282], [-4.926, 6.373, 12.431], [1.094, 1.989, 13.462], [-2.964, 8.006, 13.684], [-8.239, 9.988, 13.726], [-4.293, 3.956, 13.819], [-1.75, 5.47, 14.055], [-9.745, 7.515, 14.033], [-1.284, 2.694, 14.098], [-5.347, 8.742, 14.183], [0.95, 4.54, 14.187], [-7.084, 6.632, 14.225], [-4.576, 6.328, 15.615], [3.494, 4.324, 15.54], [-1.906, 7.729, 15.997], [-9.962, 9.771, 15.899], [-3.312, 2.686, 16.084], [-7.36, 8.747, 16.119], [-4.023, 9.47, 16.678], [-0.036, 3.439, 16.647], [-10.252, 7.238, 16.734], [-2.268, 5.195, 16.76], [-6.006, 6.978, 17.882], [2.032, 4.945, 17.805], [-3.352, 7.155, 18.183], [0.665, 1.132, 18.157], [-8.763, 10.557, 18.399], [-4.744, 4.533, 18.45], [-0.276, 5.743, 18.571], [-8.323, 7.764, 18.598], [-6.075, 9.582, 18.678], [-2.056, 3.517, 18.682], [-7.573, 5.375, 19.987], [0.481, 3.362, 19.973], [-4.982, 6.804, 20.33], [-0.991, 0.801, 20.286], [-2.354, 5.792, 20.454], [-10.407, 7.824, 20.481], [-7.068, 8.536, 21.1], [-3.079, 2.474, 21.106], [-9.252, 10.313, 21.091], [-5.292, 4.259, 21.155], [-5.007, 10.084, 22.221], [-1.002, 4.023, 22.175]]}, "structure_relaxed_in_r2scan": {"lattice_angstrom": [[4.013, 4.013, 0.0], [-12.04, 8.027, 0.0], [0.503, -1.48, 37.904]], "species": ["Ga", "Ga", "Hf", "Hf", "Ga", "Ga", "Ga", "Ga", "Hf", "Hf", "Ga", "Ge", "Hf", "Hf", "Hf", "Hf", "Ge", "Ga", "Ge", "Ge", "Ge", "Hf", "Ge", "Ge", "Ge", "Ge", "Ge", "Ge", "Ge", "Ge", "Ge", "Ge", "Ge", "Ge", "Ge", "Ge", "Ge", "Ge", "Ge", "Ge", "Ge", "Ge", "Ge", "Ge", "Ge", "Ge", "Ge", "Ge", "Ge", "Ge", "Ge", "Ge", "Ge", "Ge", "Ge", "Ge", "Ge", "Ge", "Ge", "Ge", "Ge", "Ge", "Ge", "Ge", "Ge", "Ge", "Ge", "Ge", "Ge", "Ge", "Ge", "Ge", "Ge", "Ge", "Ge", "Ge", "Ge", "Ge", "Ge", "Ge", "Ge", "Ge", "Ge", "Ge", "Ge", "Ge", "Hf", "Hf", "Ge", "Ge", "Ge", "Ge", "Ge", "Ge", "Ge", "Ge", "Ge", "Ge", "Hf", "Hf", "Ga", "Hf", "Ga", "Hf", "Ga", "Ga", "Hf", "Hf", "Ga", "Ga", "Ga", "Ga", "Hf", "Hf", "Ga", "Ga", "Ga", "Ga", "Hf", "Hf", "Ga", "Ga", "Hf", "Hf", "Hf", "Hf", "Ga", "Ga", "Ga", "Ga", "Ga", "Ga", "Hf", "Hf", "Ga", "Ga", "Ga", "Ga", "Hf", "Hf", "Ga", "Ga", "Hf", "Hf", "Hf", "Hf", "Ga", "Ga", "Ga", "Ga"], "cartesian_positions_angstrom": [[-6.893, 7.678, -15.377], [1.17, 5.633, -15.31], [-0.274, 3.048, -15.152], [-4.295, 9.083, -15.033], [-3.836, 6.27, -14.99], [0.141, 0.28, -14.952], [-5.58, 4.122, -14.827], [-9.633, 10.197, -14.846], [-7.139, 9.859, -13.665], [-3.008, 3.908, -13.553], [-0.567, 5.25, -13.26], [-8.643, 7.198, -13.124], [-5.934, 6.408, -13.027], [2.203, 4.579, -12.851], [-2.659, 7.031, -12.556], [-10.525, 9.11, -12.495], [-0.491, 2.949, -12.27], [-4.857, 8.728, -12.096], [-8.062, 10.848, -11.339], [-4.153, 5.121, -11.299], [-0.02, 6.6, -11.179], [-7.538, 8.098, -10.743], [-6.587, 5.406, -10.553], [-5.835, 10.27, -10.124], [-1.898, 1.861, -10.157], [1.984, 1.938, -9.979], [-2.128, 5.985, -9.905], [-5.998, 7.969, -8.569], [-1.922, 3.892, -8.631], [2.043, 3.949, -8.551], [-2.078, 8.011, -8.547], [-9.887, 8.086, -8.387], [-3.987, 4.024, -7.19], [0.038, 4.001, -7.117], [-4.038, 8.042, -7.095], [-12.014, 8.013, -7.112], [-7.903, 8.043, -7.006], [0.002, 2.002, -5.685], [-8.022, 6.014, -5.652], [-8.018, 10.062, -5.645], [-0.01, 6.035, -5.714], [-4.01, 6.008, -5.699], [-6.02, 10.033, -4.257], [-2.007, 6.02, -4.257], [-6.02, 6.02, -4.257], [2.007, 2.007, -4.257], [-2.007, 2.007, -4.257], [-10.033, 8.027, -2.838], [-2.007, 8.027, -2.838], [-6.02, 8.027, -2.838], [2.007, 4.013, -2.838], [-2.007, 4.013, -2.838], [-4.013, 8.027, -1.419], [0.0, 4.013, -1.419], [-4.013, 4.013, -1.419], [-8.027, 8.027, -1.419], [4.013, 4.013, -1.419], [-8.027, 6.02, 0.0], [0.0, 6.02, 0.0], [-4.013, 6.02, 0.0], [-8.027, 10.033, 0.0], [0.0, 2.007, 0.0], [-2.007, 6.02, 1.419], [2.007, 2.007, 1.419], [-2.007, 2.007, 1.419], [-6.02, 6.02, 1.419], [-6.02, 10.033, 1.419], [-2.007, 8.027, 2.838], [2.007, 4.013, 2.838], [-2.007, 4.013, 2.838], [-6.02, 8.027, 2.838], [-10.033, 8.027, 2.838], [0.0, 4.013, 4.257], [-8.027, 8.027, 4.257], [4.013, 4.013, 4.257], [-4.013, 4.013, 4.257], [-4.013, 8.027, 4.257], [-0.012, 6.03, 5.731], [-7.977, 10.053, 5.623], [0.053, 2.001, 5.618], [-4.027, 5.996, 5.793], [-8.108, 6.034, 5.701], [-6.087, 10.207, 7.135], [-6.143, 6.01, 7.12], [2.141, 2.138, 7.016], [-1.858, 1.891, 7.195], [0.364, 3.926, 7.819], [-4.518, 3.764, 7.786], [-2.708, 6.252, 8.026], [-6.063, 8.143, 8.387], [-10.127, 8.284, 8.489], [-2.136, 3.854, 9.073], [-0.228, 5.792, 9.588], [-8.032, 7.41, 9.641], [-0.058, 1.28, 9.718], [2.092, 3.411, 9.87], [-5.896, 5.33, 9.865], [-4.197, 7.323, 9.824], [-9.594, 9.076, 11.274], [-1.708, 7.129, 11.316], [-6.907, 10.626, 11.456], [-0.311, 3.57, 11.374], [-2.964, 4.582, 11.516], [-4.255, 9.59, 11.6], [-6.997, 8.166, 11.985], [0.887, 6.077, 12.084], [3.121, 4.312, 12.275], [-4.926, 6.306, 12.344], [1.107, 1.977, 13.494], [-2.958, 7.971, 13.608], [-8.232, 9.956, 13.714], [-4.289, 3.918, 13.75], [-1.757, 5.445, 14.044], [-9.735, 7.478, 14.018], [-1.3, 2.674, 14.051], [-5.337, 8.714, 14.136], [0.92, 4.51, 14.152], [-7.088, 6.559, 14.18], [-4.592, 6.303, 15.568], [3.455, 4.295, 15.506], [-1.914, 7.69, 15.964], [-9.951, 9.693, 15.893], [-3.306, 2.687, 16.042], [-7.342, 8.704, 16.084], [-4.011, 9.457, 16.664], [-0.017, 3.432, 16.612], [-10.271, 7.217, 16.737], [-2.266, 5.203, 16.752], [-5.984, 6.968, 17.879], [2.027, 4.933, 17.812], [-3.36, 7.148, 18.157], [0.646, 1.128, 18.124], [-8.77, 10.528, 18.369], [-4.738, 4.508, 18.423], [-0.284, 5.738, 18.534], [-8.318, 7.74, 18.569], [-6.076, 9.56, 18.672], [-2.044, 3.503, 18.656], [-7.578, 5.365, 19.984], [0.463, 3.37, 19.961], [-4.962, 6.78, 20.31], [-0.978, 0.785, 20.254], [-2.339, 5.803, 20.439], [-10.398, 7.825, 20.448], [-7.06, 8.524, 21.081], [-3.054, 2.478, 21.077], [-9.246, 10.325, 21.075], [-5.263, 4.288, 21.14], [-5.0, 10.108, 22.248], [-0.985, 4.056, 22.21]]}}, {"contact_face": "(010)", "contact_strains_percent": [4.8, 0.5], "area_angstrom2": 80.5, "formula": "Ga41Ge80Hf33", "electron_barrier_eV": 0.52, "hole_barrier_eV": 0.13, "interface_energy_J_per_m2": 0.95, "rough_electron_barriers_at_the_semiconductors_upper_and_lower_faces_from_the_field_in_its_middle_eV": [0.64, 0.4], "depth_of_the_deepest_atom_whose_bonding_differs_from_the_bulks_angstrom": 4.4, "k_mesh": [6, 2, 1], "largest_force_eV_per_angstrom": 0.071, "relaxation_settled": true, "thickest_mixed_layer_angstrom": 2.9, "contact_atoms": 74, "contact_atoms_over_3.6_angstrom_from_the_semiconductors": 46, "structure_from_the_learned_potential": {"lattice_angstrom": [[4.013, 4.013, 0.0], [-12.04, 8.027, 0.0], [-5.474, 4.147, 39.042]], "species": ["Ga", "Ga", "Ga", "Hf", "Hf", "Hf", "Ga", "Ga", "Ge", "Ga", "Ga", "Ga", "Hf", "Hf", "Hf", "Ge", "Ge", "Ge", "Ge", "Ge", "Hf", "Ge", "Ge", "Ge", "Ge", "Ge", "Ge", "Ge", "Ge", "Ge", "Ge", "Ge", "Ge", "Ge", "Ge", "Ge", "Ge", "Ge", "Ge", "Ge", "Ge", "Ge", "Ge", "Ge", "Ge", "Ge", "Ge", "Ge", "Ge", "Ge", "Ge", "Ge", "Ge", "Ge", "Ge", "Ge", "Ge", "Ge", "Ge", "Ge", "Ge", "Ge", "Ge", "Ge", "Ge", "Ge", "Ge", "Ge", "Ge", "Ge", "Ge", "Ge", "Ge", "Ge", "Ge", "Ge", "Ge", "Ge", "Ge", "Ge", "Ge", "Ge", "Ge", "Ge", "Ge", "Ge", "Ge", "Ge", "Ge", "Hf", "Ge", "Ge", "Ge", "Hf", "Ge", "Ge", "Ge", "Hf", "Hf", "Hf", "Ga", "Ga", "Ga", "Ga", "Ga", "Ga", "Hf", "Hf", "Hf", "Ga", "Ga", "Ga", "Hf", "Hf", "Hf", "Ga", "Ga", "Ga", "Ga", "Ga", "Ga", "Hf", "Hf", "Hf", "Ga", "Ga", "Ga", "Hf", "Hf", "Hf", "Ga", "Ga", "Ga", "Ga", "Ga", "Ga", "Hf", "Hf", "Hf", "Ga", "Ga", "Ga", "Hf", "Hf", "Hf", "Ga", "Ga", "Ga", "Ga", "Ga", "Ga", "Hf", "Hf", "Hf"], "cartesian_positions_angstrom": [[-1.332, 2.469, -15.118], [-8.058, 9.152, -15.093], [-2.82, 7.794, -15.039], [1.599, 3.962, -14.502], [-9.161, 6.623, -14.354], [-3.818, 5.301, -14.326], [-6.448, 6.023, -13.577], [-1.09, 4.62, -13.448], [-7.726, 11.354, -13.345], [-9.864, 9.289, -13.338], [-3.15, 2.669, -13.28], [-4.578, 8.029, -13.079], [-0.473, 1.84, -12.502], [-1.745, 7.349, -12.48], [-7.232, 8.863, -12.39], [1.198, 3.984, -11.802], [-4.149, 5.716, -11.608], [-8.298, 6.424, -11.478], [0.136, 6.057, -10.917], [-10.034, 9.596, -10.799], [-8.248, 11.676, -10.4], [-6.148, 5.946, -10.132], [-6.216, 9.814, -10.0], [-1.637, 2.123, -9.917], [-2.181, 6.032, -9.94], [-10.064, 7.959, -8.676], [-6.008, 7.884, -8.565], [-2.087, 8.041, -8.539], [2.007, 4.0, -8.491], [-1.941, 4.064, -8.488], [-8.05, 8.0, -7.193], [-4.026, 4.027, -7.149], [-12.021, 8.035, -7.093], [-4.05, 8.014, -7.08], [0.037, 4.083, -7.061], [0.015, 2.037, -5.685], [-8.049, 6.026, -5.692], [-8.025, 10.008, -5.709], [0.009, 6.079, -5.664], [-4.014, 6.008, -5.679], [-6.02, 10.033, -4.257], [-2.007, 6.02, -4.257], [-6.02, 6.02, -4.257], [2.007, 2.007, -4.257], [-2.007, 2.007, -4.257], [-10.033, 8.027, -2.838], [-2.007, 8.027, -2.838], [-6.02, 8.027, -2.838], [2.007, 4.013, -2.838], [-2.007, 4.013, -2.838], [-4.013, 8.027, -1.419], [0.0, 4.013, -1.419], [-4.013, 4.013, -1.419], [-8.027, 8.027, -1.419], [4.013, 4.013, -1.419], [-8.027, 6.02, 0.0], [0.0, 6.02, 0.0], [-4.013, 6.02, 0.0], [-8.027, 10.033, 0.0], [0.0, 2.007, 0.0], [-2.007, 6.02, 1.419], [2.007, 2.007, 1.419], [-2.007, 2.007, 1.419], [-6.02, 6.02, 1.419], [-6.02, 10.033, 1.419], [-2.007, 8.027, 2.838], [2.007, 4.013, 2.838], [-2.007, 4.013, 2.838], [-6.02, 8.027, 2.838], [-10.033, 8.027, 2.838], [0.0, 4.013, 4.257], [-8.027, 8.027, 4.257], [4.013, 4.013, 4.257], [-4.013, 4.013, 4.257], [-4.013, 8.027, 4.257], [0.071, 6.003, 5.735], [-8.054, 10.055, 5.735], [-0.002, 1.988, 5.639], [-4.025, 6.002, 5.65], [-8.049, 6.051, 5.708], [-2.025, 5.988, 7.067], [-5.992, 6.221, 7.096], [-1.921, 1.25, 7.037], [-6.041, 10.013, 7.198], [1.944, 2.635, 7.046], [-1.894, 3.747, 8.296], [-2.364, 8.189, 8.385], [-9.981, 8.063, 8.587], [-5.791, 8.122, 8.858], [0.088, 1.889, 8.976], [2.203, 3.914, 9.832], [-4.157, 3.944, 9.48], [-7.948, 7.284, 9.848], [-2.215, 6.012, 9.994], [-0.34, 4.179, 10.36], [-7.373, 11.335, 10.51], [-4.991, 6.076, 10.704], [-3.721, 8.563, 10.887], [-9.373, 9.427, 11.192], [-2.694, 2.496, 11.228], [-6.612, 8.819, 11.895], [-0.008, 1.972, 11.973], [-5.455, 3.446, 12.175], [-8.55, 6.866, 12.303], [2.083, 4.043, 12.413], [-3.324, 5.385, 12.562], [-0.717, 4.703, 13.127], [-7.245, 11.403, 13.254], [-5.946, 6.121, 13.277], [-4.741, 8.623, 13.74], [1.854, 1.88, 13.847], [-3.516, 3.106, 13.865], [-1.211, 1.698, 14.556], [-7.89, 8.45, 14.538], [-2.601, 7.074, 14.697], [0.744, 3.752, 15.41], [-5.902, 10.442, 15.474], [-4.595, 5.051, 15.479], [-1.948, 4.391, 15.668], [-8.626, 11.098, 15.694], [-7.299, 5.78, 15.706], [-10.594, 9.072, 16.518], [-5.226, 7.744, 16.5], [0.095, 6.376, 16.536], [-7.502, 9.21, 17.234], [-2.144, 7.891, 17.285], [-0.809, 2.529, 17.228], [2.035, 4.072, 17.952], [-8.664, 6.752, 17.991], [-3.293, 5.409, 17.956], [-0.626, 4.781, 18.769], [-11.34, 7.475, 18.769], [-5.975, 6.145, 18.754], [-9.324, 9.483, 19.081], [-3.982, 8.13, 19.087], [-2.618, 2.782, 19.066], [0.05, 2.067, 19.898], [-6.662, 8.761, 19.89], [-5.287, 3.384, 19.879], [-9.558, 7.229, 20.641], [-4.191, 5.845, 20.607], [1.173, 4.555, 20.624], [-8.601, 11.102, 21.332], [-7.269, 5.745, 21.299], [-1.896, 4.399, 21.297], [-10.651, 9.128, 22.225], [-5.283, 7.779, 22.124], [0.095, 6.454, 22.181], [-1.242, 1.794, 22.404], [-7.972, 8.453, 22.416], [-2.595, 7.08, 22.315], [-5.979, 10.422, 23.308], [-4.628, 5.027, 23.291], [0.784, 3.789, 23.311]]}, "structure_relaxed_in_r2scan": {"lattice_angstrom": [[4.013, 4.013, 0.0], [-12.04, 8.027, 0.0], [-5.422, 4.242, 38.975]], "species": ["Ga", "Ga", "Ga", "Hf", "Hf", "Hf", "Ga", "Ga", "Ge", "Ga", "Ga", "Ga", "Hf", "Hf", "Hf", "Ge", "Ge", "Ge", "Ge", "Ge", "Hf", "Ge", "Ge", "Ge", "Ge", "Ge", "Ge", "Ge", "Ge", "Ge", "Ge", "Ge", "Ge", "Ge", "Ge", "Ge", "Ge", "Ge", "Ge", "Ge", "Ge", "Ge", "Ge", "Ge", "Ge", "Ge", "Ge", "Ge", "Ge", "Ge", "Ge", "Ge", "Ge", "Ge", "Ge", "Ge", "Ge", "Ge", "Ge", "Ge", "Ge", "Ge", "Ge", "Ge", "Ge", "Ge", "Ge", "Ge", "Ge", "Ge", "Ge", "Ge", "Ge", "Ge", "Ge", "Ge", "Ge", "Ge", "Ge", "Ge", "Ge", "Ge", "Ge", "Ge", "Ge", "Ge", "Ge", "Ge", "Ge", "Hf", "Ge", "Ge", "Ge", "Hf", "Ge", "Ge", "Ge", "Hf", "Hf", "Hf", "Ga", "Ga", "Ga", "Ga", "Ga", "Ga", "Hf", "Hf", "Hf", "Ga", "Ga", "Ga", "Hf", "Hf", "Hf", "Ga", "Ga", "Ga", "Ga", "Ga", "Ga", "Hf", "Hf", "Hf", "Ga", "Ga", "Ga", "Hf", "Hf", "Hf", "Ga", "Ga", "Ga", "Ga", "Ga", "Ga", "Hf", "Hf", "Hf", "Ga", "Ga", "Ga", "Hf", "Hf", "Hf", "Ga", "Ga", "Ga", "Ga", "Ga", "Ga", "Hf", "Hf", "Hf"], "cartesian_positions_angstrom": [[-1.331, 2.383, -15.094], [-8.086, 9.134, -15.059], [-2.893, 7.736, -15.032], [1.598, 3.847, -14.464], [-9.158, 6.557, -14.329], [-3.821, 5.223, -14.264], [-6.46, 5.921, -13.551], [-1.135, 4.49, -13.414], [-7.769, 11.274, -13.272], [-9.871, 9.179, -13.291], [-3.159, 2.556, -13.28], [-4.616, 7.916, -13.024], [-0.491, 1.769, -12.454], [-1.742, 7.253, -12.48], [-7.246, 8.783, -12.331], [1.119, 3.911, -11.734], [-4.156, 5.678, -11.554], [-8.275, 6.292, -11.504], [0.152, 6.018, -10.905], [-10.121, 9.592, -10.802], [-8.293, 11.615, -10.362], [-6.152, 5.971, -10.08], [-6.188, 9.866, -9.958], [-1.628, 2.156, -9.903], [-2.193, 6.045, -9.918], [-10.043, 8.022, -8.665], [-6.001, 7.927, -8.539], [-2.073, 8.053, -8.526], [1.97, 4.053, -8.478], [-1.939, 4.075, -8.472], [-8.039, 8.025, -7.164], [-4.02, 4.028, -7.139], [-12.041, 8.059, -7.112], [-4.032, 8.017, -7.069], [0.024, 4.112, -7.03], [0.017, 2.046, -5.688], [-8.052, 6.031, -5.688], [-8.023, 10.04, -5.707], [0.008, 6.093, -5.642], [-4.014, 6.008, -5.677], [-6.02, 10.033, -4.257], [-2.007, 6.02, -4.257], [-6.02, 6.02, -4.257], [2.007, 2.007, -4.257], [-2.007, 2.007, -4.257], [-10.033, 8.027, -2.838], [-2.007, 8.027, -2.838], [-6.02, 8.027, -2.838], [2.007, 4.013, -2.838], [-2.007, 4.013, -2.838], [-4.013, 8.027, -1.419], [0.0, 4.013, -1.419], [-4.013, 4.013, -1.419], [-8.027, 8.027, -1.419], [4.013, 4.013, -1.419], [-8.027, 6.02, 0.0], [0.0, 6.02, 0.0], [-4.013, 6.02, 0.0], [-8.027, 10.033, 0.0], [0.0, 2.007, 0.0], [-2.007, 6.02, 1.419], [2.007, 2.007, 1.419], [-2.007, 2.007, 1.419], [-6.02, 6.02, 1.419], [-6.02, 10.033, 1.419], [-2.007, 8.027, 2.838], [2.007, 4.013, 2.838], [-2.007, 4.013, 2.838], [-6.02, 8.027, 2.838], [-10.033, 8.027, 2.838], [0.0, 4.013, 4.257], [-8.027, 8.027, 4.257], [4.013, 4.013, 4.257], [-4.013, 4.013, 4.257], [-4.013, 8.027, 4.257], [0.051, 6.008, 5.728], [-8.039, 10.047, 5.724], [-0.009, 1.996, 5.644], [-4.024, 6.003, 5.644], [-8.045, 6.041, 5.704], [-2.037, 6.016, 7.072], [-5.989, 6.212, 7.079], [-1.937, 1.213, 6.992], [-6.034, 10.028, 7.195], [1.963, 2.665, 6.997], [-1.907, 3.749, 8.278], [-2.41, 8.234, 8.444], [-9.918, 8.106, 8.538], [-5.784, 8.101, 8.804], [0.091, 1.883, 8.922], [2.185, 3.842, 9.696], [-4.166, 3.885, 9.469], [-7.925, 7.246, 9.835], [-2.2, 6.008, 9.962], [-0.266, 4.243, 10.303], [-7.424, 11.36, 10.429], [-4.988, 6.013, 10.656], [-3.809, 8.495, 10.928], [-9.377, 9.371, 11.166], [-2.655, 2.578, 11.24], [-6.645, 8.749, 11.933], [0.012, 1.978, 11.901], [-5.445, 3.454, 12.136], [-8.555, 6.843, 12.288], [2.095, 4.006, 12.345], [-3.285, 5.401, 12.532], [-0.681, 4.701, 13.096], [-7.222, 11.363, 13.172], [-5.943, 6.132, 13.245], [-4.8, 8.671, 13.79], [1.785, 1.881, 13.833], [-3.6, 3.162, 13.879], [-1.256, 1.725, 14.467], [-7.921, 8.44, 14.536], [-2.632, 7.091, 14.642], [0.743, 3.769, 15.393], [-5.923, 10.459, 15.478], [-4.604, 5.079, 15.488], [-1.95, 4.41, 15.611], [-8.631, 11.122, 15.606], [-7.295, 5.795, 15.661], [-10.604, 9.076, 16.513], [-5.245, 7.763, 16.517], [0.076, 6.394, 16.545], [-7.538, 9.248, 17.204], [-2.198, 7.924, 17.231], [-0.827, 2.561, 17.17], [2.056, 4.078, 17.913], [-8.635, 6.76, 17.972], [-3.269, 5.411, 17.94], [-0.611, 4.772, 18.744], [-11.332, 7.475, 18.744], [-5.956, 6.142, 18.733], [-9.32, 9.49, 19.059], [-3.975, 8.127, 19.086], [-2.607, 2.774, 19.048], [0.071, 2.068, 19.86], [-6.645, 8.772, 19.859], [-5.283, 3.381, 19.828], [-9.562, 7.264, 20.633], [-4.189, 5.839, 20.594], [1.165, 4.571, 20.61], [-8.591, 11.103, 21.293], [-7.267, 5.757, 21.258], [-1.889, 4.398, 21.265], [-10.621, 9.14, 22.244], [-5.256, 7.797, 22.106], [0.116, 6.454, 22.171], [-1.226, 1.801, 22.335], [-7.944, 8.45, 22.38], [-2.594, 7.09, 22.251], [-5.985, 10.443, 23.312], [-4.608, 5.005, 23.256], [0.773, 3.808, 23.307]]}}, {"contact_face": "(110)", "contact_strains_percent": [4.2, 3.0], "area_angstrom2": 96.6, "formula": "Ga40Ge102Hf36", "electron_barrier_eV": 0.36, "hole_barrier_eV": 0.29, "interface_energy_J_per_m2": 0.86, "k_mesh": [6, 2, 1], "largest_force_eV_per_angstrom": 0.08, "relaxation_settled": true, "thickest_mixed_layer_angstrom": 1.3, "contact_atoms": 76, "contact_atoms_over_3.6_angstrom_from_the_semiconductors": 48, "structure_from_the_learned_potential": {"lattice_angstrom": [[4.013, 4.013, 0.0], [-12.04, 12.04, 0.0], [2.894, -6.935, 38.395]], "species": ["Ga", "Ga", "Ga", "Ga", "Ga", "Ga", "Ga", "Ga", "Hf", "Hf", "Hf", "Hf", "Ga", "Ga", "Hf", "Ga", "Hf", "Ga", "Hf", "Hf", "Ge", "Ge", "Ge", "Ge", "Ge", "Ge", "Hf", "Hf", "Ge", "Ge", "Ge", "Ge", "Ge", "Ge", "Ge", "Ge", "Ge", "Ge", "Ge", "Ge", "Ge", "Ge", "Ge", "Ge", "Ge", "Ge", "Ge", "Ge", "Ge", "Ge", "Ge", "Ge", "Ge", "Ge", "Ge", "Ge", "Ge", "Ge", "Ge", "Ge", "Ge", "Ge", "Ge", "Ge", "Ge", "Ge", "Ge", "Ge", "Ge", "Ge", "Ge", "Ge", "Ge", "Ge", "Ge", "Ge", "Ge", "Ge", "Ge", "Ge", "Ge", "Ge", "Ge", "Ge", "Ge", "Ge", "Ge", "Ge", "Ge", "Ge", "Ge", "Ge", "Ge", "Ge", "Ge", "Ge", "Ge", "Ge", "Ge", "Ge", "Ge", "Ge", "Ge", "Ge", "Ge", "Ge", "Ge", "Ge", "Ge", "Ge", "Ge", "Ge", "Ge", "Ge", "Ge", "Ge", "Ge", "Hf", "Ge", "Ge", "Ge", "Ge", "Hf", "Ge", "Ge", "Ge", "Hf", "Hf", "Ga", "Ga", "Hf", "Hf", "Hf", "Hf", "Ga", "Ga", "Hf", "Hf", "Ga", "Ga", "Ga", "Ga", "Ga", "Ga", "Ga", "Ga", "Hf", "Hf", "Ga", "Ga", "Hf", "Hf", "Hf", "Hf", "Ga", "Ga", "Hf", "Hf", "Ga", "Ga", "Ga", "Ga", "Ga", "Ga", "Ga", "Ga", "Hf", "Hf", "Ga", "Ga", "Hf", "Hf", "Hf", "Hf", "Ga", "Ga", "Hf", "Hf"], "cartesian_positions_angstrom": [[-3.062, 9.053, -15.855], [2.866, 2.902, -15.755], [-3.306, 6.194, -15.594], [-9.254, 12.209, -15.422], [0.607, 4.066, -15.376], [-5.33, 10.27, -15.337], [-0.516, 6.382, -15.141], [-6.608, 12.496, -15.026], [-2.037, 3.74, -14.481], [-7.942, 9.774, -14.419], [-1.084, 8.924, -13.933], [-7.194, 15.032, -13.877], [2.883, 4.968, -13.786], [-3.062, 11.088, -13.733], [-4.391, 8.319, -13.523], [-2.372, 6.246, -13.278], [1.54, 2.286, -13.175], [-8.845, 11.906, -12.813], [-5.809, 11.576, -12.558], [0.345, 5.511, -12.484], [-0.87, 2.992, -12.012], [-3.451, 4.096, -11.853], [-8.042, 9.647, -11.66], [-7.764, 13.716, -11.558], [-4.624, 6.442, -11.585], [-4.019, 9.962, -11.379], [-0.333, 0.332, -11.203], [-2.125, 7.948, -11.171], [-1.762, 5.329, -10.495], [-10.054, 13.964, -10.33], [1.655, 5.896, -10.046], [-6.148, 10.124, -10.011], [-9.889, 9.991, -9.98], [-2.185, 10.23, -9.689], [-10.004, 12.088, -8.665], [2.087, 3.852, -8.681], [-2.015, 3.844, -8.561], [-2.009, 7.91, -8.523], [-6.054, 12.064, -8.479], [-6.061, 8.238, -8.415], [0.046, 3.952, -7.203], [-12.005, 12.027, -7.175], [-8.072, 12.09, -7.111], [0.007, 8.038, -7.112], [-3.989, 8.053, -7.075], [-4.066, 12.083, -7.036], [-8.044, 10.09, -5.664], [-8.021, 14.078, -5.682], [-4.02, 6.024, -5.675], [-4.005, 10.051, -5.654], [0.01, 1.99, -5.708], [0.012, 5.989, -5.727], [-2.007, 10.033, -4.257], [-6.02, 10.033, -4.257], [2.007, 6.02, -4.257], [-2.007, 6.02, -4.257], [-6.02, 14.047, -4.257], [2.007, 2.007, -4.257], [-6.02, 8.027, -2.838], [-6.02, 12.04, -2.838], [-2.007, 4.013, -2.838], [-2.007, 8.027, -2.838], [-10.033, 12.04, -2.838], [2.007, 4.013, -2.838], [0.0, 8.027, -1.419], [-4.013, 8.027, -1.419], [4.013, 4.013, -1.419], [0.0, 4.013, -1.419], [-4.013, 12.04, -1.419], [-8.027, 12.04, -1.419], [-4.013, 6.02, 0.0], [-4.013, 10.033, 0.0], [0.0, 2.007, 0.0], [0.0, 6.02, 0.0], [-8.027, 10.033, 0.0], [-8.027, 14.047, 0.0], [2.007, 6.02, 1.419], [-2.007, 6.02, 1.419], [-6.02, 14.047, 1.419], [2.007, 2.007, 1.419], [-2.007, 10.033, 1.419], [-6.02, 10.033, 1.419], [-2.007, 4.013, 2.838], [-2.007, 8.027, 2.838], [-10.033, 12.04, 2.838], [2.007, 4.013, 2.838], [-6.02, 8.027, 2.838], [-6.02, 12.04, 2.838], [4.013, 4.013, 4.257], [0.0, 4.013, 4.257], [-4.013, 12.04, 4.257], [-8.027, 12.04, 4.257], [0.0, 8.027, 4.257], [-4.013, 8.027, 4.257], [0.012, 1.994, 5.711], [0.003, 6.014, 5.685], [-8.094, 10.055, 5.682], [-8.048, 14.056, 5.711], [-3.974, 6.011, 5.666], [-4.005, 10.02, 5.663], [-6.052, 10.09, 7.027], [-1.967, 9.91, 7.058], [-1.991, 5.986, 7.131], [2.001, 5.932, 7.119], [-10.08, 10.101, 7.183], [-10.034, 13.978, 7.186], [-6.11, 7.988, 8.269], [-5.992, 12.072, 8.517], [-1.984, 3.949, 8.52], [-1.899, 7.954, 8.609], [2.047, 3.902, 8.62], [-10.017, 12.052, 8.755], [-4.226, 8.204, 9.726], [-7.966, 8.03, 9.83], [-7.892, 11.989, 10.065], [-3.781, 3.798, 10.152], [-0.168, 3.725, 10.243], [2.13, 5.49, 10.703], [0.84, 0.76, 10.854], [-7.238, 9.846, 11.266], [-4.241, 10.151, 11.336], [2.223, 2.723, 11.393], [-2.202, 8.076, 11.477], [-4.857, 6.792, 11.663], [-0.615, 5.908, 11.794], [-7.597, 13.592, 11.964], [-3.151, 4.894, 12.614], [-9.298, 11.11, 12.61], [-4.551, 12.296, 13.061], [-2.257, 2.267, 13.229], [3.672, 4.083, 13.28], [0.258, 3.715, 13.326], [-2.522, 10.2, 13.587], [-5.867, 9.505, 13.621], [-9.798, 13.638, 13.848], [-3.662, 7.536, 13.899], [-0.912, 6.828, 14.449], [-7.005, 12.795, 14.493], [-8.293, 10.16, 15.061], [-2.191, 4.105, 15.113], [-4.679, 11.334, 15.447], [-4.572, 5.4, 15.467], [1.272, 5.278, 15.452], [-10.618, 11.406, 15.428], [0.12, 1.751, 15.59], [-5.85, 7.691, 15.812], [2.791, 2.971, 16.292], [-3.272, 9.003, 16.392], [-8.418, 12.27, 16.824], [-2.37, 6.285, 16.82], [-6.426, 10.114, 17.207], [-0.388, 4.103, 17.227], [0.264, 7.529, 17.456], [-5.779, 13.53, 17.452], [2.398, 5.466, 17.743], [-3.655, 11.478, 17.818], [-10.902, 12.747, 18.155], [-4.874, 6.671, 18.269], [-8.249, 14.138, 18.82], [-2.218, 8.084, 18.88], [1.451, 3.289, 19.213], [-4.594, 9.284, 19.236], [-2.548, 5.318, 19.209], [-8.585, 11.327, 19.192], [-5.78, 11.608, 19.556], [0.233, 5.625, 19.541], [-1.217, 2.978, 20.108], [-7.238, 8.962, 20.155], [3.669, 4.258, 20.496], [-2.368, 10.225, 20.588], [-6.345, 14.069, 20.903], [-0.304, 8.088, 20.968], [-3.742, 7.486, 21.279], [-9.74, 13.455, 21.199], [-1.588, 5.462, 21.583], [-7.587, 11.42, 21.553], [1.188, 4.699, 22.043], [-4.867, 10.555, 22.1]]}, "structure_relaxed_in_r2scan": {"lattice_angstrom": [[4.013, 4.013, 0.0], [-12.04, 12.04, 0.0], [2.926, -6.908, 38.27]], "species": ["Ga", "Ga", "Ga", "Ga", "Ga", "Ga", "Ga", "Ga", "Hf", "Hf", "Hf", "Hf", "Ga", "Ga", "Hf", "Ga", "Hf", "Ga", "Hf", "Hf", "Ge", "Ge", "Ge", "Ge", "Ge", "Ge", "Hf", "Hf", "Ge", "Ge", "Ge", "Ge", "Ge", "Ge", "Ge", "Ge", "Ge", "Ge", "Ge", "Ge", "Ge", "Ge", "Ge", "Ge", "Ge", "Ge", "Ge", "Ge", "Ge", "Ge", "Ge", "Ge", "Ge", "Ge", "Ge", "Ge", "Ge", "Ge", "Ge", "Ge", "Ge", "Ge", "Ge", "Ge", "Ge", "Ge", "Ge", "Ge", "Ge", "Ge", "Ge", "Ge", "Ge", "Ge", "Ge", "Ge", "Ge", "Ge", "Ge", "Ge", "Ge", "Ge", "Ge", "Ge", "Ge", "Ge", "Ge", "Ge", "Ge", "Ge", "Ge", "Ge", "Ge", "Ge", "Ge", "Ge", "Ge", "Ge", "Ge", "Ge", "Ge", "Ge", "Ge", "Ge", "Ge", "Ge", "Ge", "Ge", "Ge", "Ge", "Ge", "Ge", "Ge", "Ge", "Ge", "Ge", "Ge", "Hf", "Ge", "Ge", "Ge", "Ge", "Hf", "Ge", "Ge", "Ge", "Hf", "Hf", "Ga", "Ga", "Hf", "Hf", "Hf", "Hf", "Ga", "Ga", "Hf", "Hf", "Ga", "Ga", "Ga", "Ga", "Ga", "Ga", "Ga", "Ga", "Hf", "Hf", "Ga", "Ga", "Hf", "Hf", "Hf", "Hf", "Ga", "Ga", "Hf", "Hf", "Ga", "Ga", "Ga", "Ga", "Ga", "Ga", "Ga", "Ga", "Hf", "Hf", "Ga", "Ga", "Hf", "Hf", "Hf", "Hf", "Ga", "Ga", "Hf", "Hf"], "cartesian_positions_angstrom": [[-3.083, 8.961, -15.794], [2.891, 2.858, -15.669], [-3.272, 6.164, -15.556], [-9.208, 12.194, -15.397], [0.636, 4.073, -15.344], [-5.377, 10.172, -15.355], [-0.546, 6.36, -15.111], [-6.608, 12.477, -15.001], [-2.004, 3.712, -14.455], [-7.966, 9.768, -14.376], [-1.073, 8.894, -13.927], [-7.153, 15.043, -13.837], [2.857, 4.944, -13.77], [-3.14, 11.087, -13.831], [-4.41, 8.284, -13.452], [-2.403, 6.233, -13.212], [1.49, 2.244, -13.131], [-8.805, 11.86, -12.717], [-5.74, 11.566, -12.551], [0.319, 5.483, -12.472], [-0.898, 2.968, -11.926], [-3.387, 4.104, -11.904], [-7.966, 9.586, -11.63], [-7.806, 13.722, -11.511], [-4.858, 6.477, -11.651], [-3.962, 10.019, -11.345], [-0.342, 0.324, -11.154], [-2.08, 7.966, -11.135], [-1.665, 5.315, -10.48], [-10.051, 13.983, -10.299], [1.606, 5.904, -10.021], [-6.111, 10.106, -9.992], [-9.848, 10.045, -10.014], [-2.17, 10.197, -9.606], [-10.037, 12.113, -8.615], [2.083, 3.87, -8.636], [-2.019, 3.857, -8.562], [-2.033, 7.896, -8.477], [-6.049, 12.094, -8.518], [-6.041, 8.235, -8.396], [0.024, 3.944, -7.184], [-12.027, 12.036, -7.134], [-8.049, 12.084, -7.116], [0.007, 8.032, -7.104], [-3.996, 8.059, -7.037], [-4.073, 12.084, -7.053], [-8.044, 10.08, -5.67], [-8.023, 14.067, -5.678], [-4.021, 6.014, -5.666], [-4.007, 10.067, -5.648], [0.007, 1.994, -5.687], [0.008, 5.987, -5.721], [-2.007, 10.033, -4.257], [-6.02, 10.033, -4.257], [2.007, 6.02, -4.257], [-2.007, 6.02, -4.257], [-6.02, 14.047, -4.257], [2.007, 2.007, -4.257], [-6.02, 8.027, -2.838], [-6.02, 12.04, -2.838], [-2.007, 4.013, -2.838], [-2.007, 8.027, -2.838], [-10.033, 12.04, -2.838], [2.007, 4.013, -2.838], [0.0, 8.027, -1.419], [-4.013, 8.027, -1.419], [4.013, 4.013, -1.419], [0.0, 4.013, -1.419], [-4.013, 12.04, -1.419], [-8.027, 12.04, -1.419], [-4.013, 6.02, 0.0], [-4.013, 10.033, 0.0], [0.0, 2.007, 0.0], [0.0, 6.02, 0.0], [-8.027, 10.033, 0.0], [-8.027, 14.047, 0.0], [2.007, 6.02, 1.419], [-2.007, 6.02, 1.419], [-6.02, 14.047, 1.419], [2.007, 2.007, 1.419], [-2.007, 10.033, 1.419], [-6.02, 10.033, 1.419], [-2.007, 4.013, 2.838], [-2.007, 8.027, 2.838], [-10.033, 12.04, 2.838], [2.007, 4.013, 2.838], [-6.02, 8.027, 2.838], [-6.02, 12.04, 2.838], [4.013, 4.013, 4.257], [0.0, 4.013, 4.257], [-4.013, 12.04, 4.257], [-8.027, 12.04, 4.257], [0.0, 8.027, 4.257], [-4.013, 8.027, 4.257], [-0.019, 1.996, 5.704], [-0.024, 6.016, 5.678], [-8.102, 10.057, 5.688], [-8.054, 14.056, 5.704], [-3.996, 6.011, 5.66], [-4.03, 10.024, 5.659], [-6.062, 10.105, 7.042], [-1.993, 9.929, 7.036], [-2.021, 6.008, 7.126], [1.955, 5.934, 7.11], [-10.096, 10.098, 7.188], [-10.058, 13.978, 7.153], [-6.133, 7.993, 8.261], [-6.015, 12.079, 8.558], [-2.006, 3.956, 8.511], [-1.942, 7.99, 8.589], [2.021, 3.902, 8.586], [-10.043, 12.067, 8.741], [-4.228, 8.212, 9.696], [-7.957, 8.046, 9.851], [-7.936, 11.979, 10.099], [-3.848, 3.889, 10.134], [-0.147, 3.642, 10.199], [2.139, 5.516, 10.65], [0.836, 0.803, 10.864], [-7.1, 9.8, 11.344], [-4.17, 10.13, 11.338], [2.266, 2.772, 11.372], [-2.224, 7.979, 11.496], [-4.799, 6.745, 11.591], [-0.51, 5.879, 11.758], [-7.561, 13.646, 11.946], [-3.123, 4.94, 12.645], [-9.223, 11.094, 12.594], [-4.487, 12.349, 13.085], [-2.275, 2.262, 13.156], [3.692, 4.122, 13.281], [0.291, 3.659, 13.35], [-2.457, 10.194, 13.545], [-5.748, 9.622, 13.724], [-9.742, 13.606, 13.849], [-3.647, 7.515, 13.906], [-0.919, 6.788, 14.409], [-6.912, 12.794, 14.454], [-8.219, 10.176, 15.063], [-2.156, 4.05, 15.105], [-4.555, 11.425, 15.485], [-4.531, 5.369, 15.407], [1.329, 5.277, 15.406], [-10.57, 11.396, 15.418], [0.134, 1.76, 15.576], [-5.808, 7.695, 15.778], [2.813, 2.996, 16.259], [-3.226, 9.02, 16.359], [-8.397, 12.294, 16.748], [-2.385, 6.298, 16.754], [-6.352, 10.128, 17.152], [-0.344, 4.106, 17.175], [0.298, 7.535, 17.453], [-5.73, 13.537, 17.443], [2.428, 5.434, 17.751], [-3.58, 11.447, 17.84], [-10.871, 12.713, 18.096], [-4.842, 6.642, 18.215], [-8.221, 14.115, 18.764], [-2.188, 8.077, 18.831], [1.457, 3.256, 19.164], [-4.576, 9.262, 19.2], [-2.48, 5.371, 19.166], [-8.504, 11.368, 19.132], [-5.749, 11.608, 19.498], [0.237, 5.624, 19.491], [-1.206, 2.998, 20.069], [-7.217, 8.964, 20.125], [3.643, 4.253, 20.385], [-2.385, 10.236, 20.497], [-6.295, 14.072, 20.804], [-0.271, 8.1, 20.865], [-3.703, 7.482, 21.226], [-9.717, 13.461, 21.13], [-1.534, 5.427, 21.562], [-7.553, 11.398, 21.505], [1.22, 4.626, 21.956], [-4.84, 10.564, 22.049]]}}], "notes_on_the_results": {"notes": ["at hole barriers under 0.02 eV the Fermi level is inside r²SCAN's own valence band, whose holes may hold the barrier up", "in 3 of its 4 cells the two crystals have mixed, so the interface isn't abrupt: the barrier there is that of the mixed layer found, and not of the contact's own crystal and face, and the interface energy includes the heat of that reaction, as far as this thin cell and short search let it go", "the search could add or remove atoms at the chemical potentials given, as if from a reservoir, and the interface energy includes what that gained; had the two crystals been their only source, with pure elements left over, the same cells would give 1.39 J/m², or less if those elements reacted in turn"]}, "run_times": ["structure search with the learned potential PET-MAD, 4 runs (140 to 178 atoms): 822 to 1,007 s each on 16 vCPUs (AMD EPYC).", "r²SCAN relaxation in our DFT code, 3 runs (140 to 154 atoms): 256 to 903 s each on 16 vCPUs (AMD EPYC, Intel Xeon).", "r²SCAN single point in our DFT code (140 atoms): 872 s on 16 vCPUs (AMD EPYC).", "r²SCAN single point in our DFT code, 3 runs (150 to 178 atoms): 135 to 259 s each on 60 vCPUs (AMD EPYC, Intel Xeon).", "r²SCAN relaxation in our DFT code (178 atoms): 257 s on 60 vCPUs (AMD EPYC)."]}